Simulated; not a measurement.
{"formula": "EuRu(PO4)2", "space_group": "C2/m", "property": "Bader charges", "method": {"name": "r²SCAN, with Bader's analysis of the density", "program": "our DFT code", "known_error": "In our tests on over 100 crystals, our DFT code's and VASP's mean charges of an element differed by 0.01 e in the median, and by about 0.3 e at most, in perchlorates, where our DFT code's match a calculation with all the electrons."}, "notes": ["Sites are numbered by element in the order of the structure's list, and are given only where an element's atoms differ by 0.05 e or more.", "A Bader charge is not an oxidation state: in a salt it's usually smaller, and in an alloy it also counts how the atoms share the space.", "Our own script averages the atoms' charges, and gives any maximum of the density on a bond between two like atoms of a non-metal or metalloid to those atoms.", "Electrons between the atoms, as in an electride, count as an atom's unless the density has a maximum there.", "The remaining notes are on the crystal's structure and ground state.", "r²SCAN can make the volume of a compound of divalent Eu 5% too small. It also binds trivalent Eu too weakly, by about 0.6 eV for each Eu atom beyond its usual error, in our test against measurement.", "r²SCAN can give a metal moments that are too large, or that the real one lacks, and can choose the wrong order."], "caution": "The crystal's structure or ground state is in some doubt; see the notes after the results.", "values": {"mean_charges_e": {"Eu": 2.02, "Ru": 1.86, "P": 3.87, "O": -1.45}, "charges_of_unlike_sites_e": {"O1": -1.39, "O2": -1.55, "O3": -1.43}, "mean_basin_volumes_Å3": {"Eu": 17.2, "Ru": 11.2, "P": 2.8, "O": 14.4}}, "structure": {"cell": {"a": 7.911, "b": 5.251, "c": 7.205, "beta": 93.65}, "sites": [["Eu", "2a", 0, 0, 0], ["Ru", "2c", 0, 0, 0.5], ["P", "4i", 0.3686, 0, 0.7196], ["O", "4i", 0.2456, 0, 0.5473], ["O", "4i", 0.2956, 0, 0.9093], ["O", "8j", 0.0195, 0.2564, 0.2893]], "relaxed_in": "r²SCAN", "starting_structure": "a calculated one from the Open Quantum Materials Database"}, "ground_state": {"method": "r²SCAN", "program": "our DFT code", "energy_above_hull_meV_per_atom": 12, "magnetic_order": "antiferromagnetic", "kind_of_order_is_decided_in_this_method": false}, "notes_on_the_results": {"notes": ["The remaining notes are on the crystal's structure and ground state.", "Its Eu has a moment of about 6 μB, which marks it as trivalent, or nearly so. The real trivalent ion has no moment in its ground state, since its orbital moment, which is left out here, cancels its spin. r²SCAN also puts its one empty majority-spin 4f level at or just above the Fermi level, which closes any real gap or makes it far too narrow.", "The magnetic order is undecided, since the lowest states are too close to rank with confidence.", "The ground state's Fermi level lies about 0.1 eV below a gap of about 0.3 eV, with 2 holes between them for every 24 atoms. r²SCAN puts europium's filled 4f states too high, which often closes a gap. In that functional the crystal's electrons nearly fill whole bands, so the real one may well be a semiconductor.", "The ground state leaves out spin–orbit coupling, which is strong on Ru, and can change or remove the moments, and with them the order and any gap."]}, "run_times": {"this_property": ["Our DFT code, r²SCAN single point with Bader charges (24 atoms, 363 k-points, spin-polarised): 3.5 min on 16 vCPUs (Intel Xeon)."]}}